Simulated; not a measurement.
{"formula": "Ag2Au6Sn", "space_group": "C2/m", "property": "Mössbauer parameters", "of": {"nucleus": "197Au"}, "method": {"name": "r²SCAN", "program": "dft", "known_error": "Those of linear gold(I) were 11 to 38% too small, and those of square-planar gold(III) up to 1.9 mm/s off, most of all where the measured one is near zero."}, "notes": ["Spin–orbit coupling is left out, which can move the gradients at and beside Au and Sn. In our tests it moved some heavy elements' by next to nothing, and Bi's in Bi₂Se₃ by over half."], "caution": "Some of these results are doubtful; see the notes after them.", "values": {"sites": {"Au1": {"isomer_shift_mm_per_s": null, "quadrupole_splitting_mm_per_s": 0.36, "Vzz_1e21_V_per_m2": 3.28, "asymmetry": 0.47, "Vzz_axis": "along its bonds to Au and Sn"}, "Au2": {"isomer_shift_mm_per_s": null, "quadrupole_splitting_mm_per_s": 0.25, "Vzz_1e21_V_per_m2": 2.33, "asymmetry": 0.42, "Vzz_axis": "at 25° to its shortest bond (to Ag)"}, "Au3": {"isomer_shift_mm_per_s": null, "quadrupole_splitting_mm_per_s": 0.72, "Vzz_1e21_V_per_m2": 6.35, "asymmetry": 0.64, "Vzz_axis": "at 63° to its shortest bond (to Au)"}}}, "structure": {"cell": {"a": 9.124, "b": 4.26, "c": 8.729, "beta": 106.19}, "sites": [["Ag", "4i", 0.3242, 0, 0.7684], ["Au", "4i", 0.0055, 0, 0.3358], ["Au", "4i", 0.3359, 0, 0.445], ["Au", "4i", 0.3373, 0, 0.1127], ["Sn", "2a", 0, 0, 0]], "relaxed_in": "r²SCAN", "starting_structure": "a calculated one from the Alexandria database"}, "ground_state": {"method": "r²SCAN", "program": "dft", "energy_above_hull_meV_per_atom": 44, "magnetic_order": "none"}, "notes_on_the_results": {"notes": ["The parameters are for atoms at rest. Velocities are for the γ ray of 77.3 keV. The splitting has the sign of eQVzz, for the ground level's tabulated quadrupole moment Q of +547 mb (Stone, IAEA, INDC(NDS)-0833, 2021). A site's number counts its element's sites in the structure's order.", "At Au1 the isomer shift comes out as −0.16 mm/s.", "At Au2 the isomer shift comes out as −0.48 mm/s.", "At Au3 the isomer shift comes out as +0.92 mm/s.", "At Au3, a coarser mesh of k-points changes the quadrupole splitting by 0.03 mm/s.", "By Löwdin's projections in the DFT code, Au1's d orbitals hold 9.77 electrons, and dxy + dx²−y² − (dxz + dyz)/2 − dz² is +0.03, with z along the axis of Vzz; Au2's d orbitals hold 9.79 electrons, and dxy + dx²−y² − (dxz + dyz)/2 − dz² is 0.00, with z along the axis of Vzz; Au3's d orbitals hold 9.74 electrons, and dxy + dx²−y² − (dxz + dyz)/2 − dz² is +0.02, with z along the axis of Vzz. These counts move charge from anions to cations, so they compare only between sites with like neighbours, and to about 0.03 electron. A positive imbalance makes Vzz more positive, but uneven p orbitals, which aren't counted, often outweigh it.", "The isomer shift is against a source in Pt, from the density at the nucleus by a straight line that is fitted to the measured shifts of 12 sites. It misses those by nearly a fifth of their range, so the shift isn't given as a value."]}, "run_times": {"this_property": ["r²SCAN single point with electric field gradients (9 atoms, 2,560 k-points): 1.7 min on 16 vCPUs (Intel Xeon).", "r²SCAN single point with electric field gradients on a coarser k-mesh as a check (9 atoms, 1,296 k-points): 71 s on 16 vCPUs (Intel Xeon).", "r²SCAN single point (9 atoms, 576 k-points): 15 s on 16 vCPUs (AMD EPYC).", "Together these used 50 vCPU-minutes."]}}